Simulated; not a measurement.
{"formula": "AgAsS2", "space_group": "C2/c", "property": "effective masses", "method": {"name": "r²SCAN without spin–orbit coupling or phonons, as the bare bands' conductivity masses, averaged over each edge's carriers at 300 K", "program": "The DFT code and BoltzTraP2 26.3.1", "known_error": "In our tests against HSE06 with spin–orbit coupling, r²SCAN's mean masses were 8% off for the electrons of 12 semiconductors and 13% off for the holes of nine, which were mostly too light."}, "notes": ["A carrier's mass is the harmonic mean over directions.", "The distance to the next band is the least at one k-point, among the states within 0.1 eV of the edge.", "Coordinates of k are in the reciprocal axes of the conventional cell.", "The remaining notes are on the crystal's structure and ground state.", "A real form can lie above another if it is made at high pressure or temperature. DFT can also misrank two forms, as r²SCAN puts rutile above anatase, and hcp Co above bcc.", "r²SCAN puts Cu's and Ag's filled d levels too high, so such a compound's gap is typically 0.6 to 1.1 eV too narrow, and can close."], "caution": "The crystal's structure or ground state is in some doubt; see the notes after the results.", "structure": {"cell": {"a": 15.256, "b": 7.884, "c": 17.439, "beta": 100.86}, "sites": [["Ag", "4e", 0, 0.1216, 0.25], ["Ag", "4e", 0, 0.6378, 0.25], ["Ag", "8f", 0.0671, 0.1166, 0.5793], ["Ag", "8f", 0.1427, 0.3855, 0.4119], ["As", "8f", 0.0932, 0.3832, 0.0876], ["As", "8f", 0.1721, 0.1142, 0.9201], ["As", "8f", 0.2469, 0.1405, 0.2311], ["S", "8f", 0.0017, 0.4078, 0.8967], ["S", "8f", 0.0687, 0.0917, 0.4126], ["S", "8f", 0.1262, 0.3267, 0.2207], ["S", "8f", 0.143, 0.1593, 0.7871], ["S", "8f", 0.2072, 0.4352, 0.5733], ["S", "8f", 0.2172, 0.032, 0.1111]], "relaxed_in": "r²SCAN", "starting_structure": "a measured one from the Crystallography Open Database"}, "values": {"electron_mass_mₑ": 1.6, "electron_masses_by_direction_mₑ": {"at 2° from c": 1.1, "at 2° from the normal to the bc plane": 1.9, "along b": 2.2}, "electron_density_of_states_mass_mₑ": 3.1, "effective_density_of_conduction_states_at_300_K_per_cm3": 1.4e+20, "conduction_bottom_at": "near k = (0.5, 0, −0.5)", "distance_to_the_next_conduction_band_eV": 0.0, "hole_mass_mₑ": 2.3, "hole_masses_by_direction_mₑ": {"at 4° from the normal to the bc plane": 1.3, "at 4° from c": 3.5, "along b": 3.9}, "hole_density_of_states_mass_mₑ": 2.8, "effective_density_of_valence_states_at_300_K_per_cm3": 1.2e+20, "valence_top_at": "zone-boundary point k = (1, 0, 0)", "distance_to_the_next_valence_band_eV": 0.0}, "ground_state": {"method": "r²SCAN", "program": "dft", "energy_above_hull_meV_per_atom": 11, "magnetic_order": "none"}, "notes_on_the_results": {"notes": ["The remaining notes are on the crystal's structure and ground state.", "The crystal lies 11 meV per atom above another structure of this formula, a measured one (COD 9008166) in space group R-3."]}, "run_times": {"this_property": ["r²SCAN single point with band energies, 7 runs (48 atoms, 15 k-points): from 14 s (bands at 2 k-points) to 6.3 min (bands at 320 k-points) on 16 vCPUs (AMD EPYC), summing to 17 min.", "BoltzTraP2, band interpolation and Boltzmann transport (48 atoms, 18 bands, 435 irreducible k-points): 21 s on 4 vCPUs (AMD EPYC).", "Together these used 4.5 vCPU-hours."]}}